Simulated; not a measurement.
{"stack_from_the_bottom_up": "Cu(111) | about 3 O atoms per nm² | Cu(111)", "subject": "The electrical resistance and the adhesion of a join that holds foreign atoms, such as an etch, a precursor or the air leaves, as at the floor of a via in a chip's wiring.", "series": ["Conductors on both sides of about 3 O atoms per nm² (what changes is the conductor)", "Cu(111) | about 3 O atoms per nm² | another conductor (what changes is that conductor, and with it the match of the lattices)", "O between two crystals of Cu(111) (what changes is its amount)", "About 3 foreign atoms per nm² between two crystals of Cu(111) (what changes is their element)"], "method": {"structure": "Plane-wave PAW r²SCAN in our DFT code, at 0 K, with a smooth cutoff centred on 540 eV and no spin–orbit coupling. The slab has 121 atoms and 66 Å², with vacuum beyond it and a dipole correction. Its crystals share one plane lattice, at which each bulk was relaxed along the normal. Each lead's outer planes keep that bulk's spacing, and the upper ones move as one block. The rest was relaxed with 12 k-points in the plane and 0.2 eV of Gaussian smearing, without spin.", "search": "The learned potentials PET-MAD-XS and PET-MAD proposed forms, in 720 relaxations and short anneals. Those varied each crystal's translation and twin, the foreign atoms' places, and the number of each lead's atoms at its face (by whole formula units), which come from or go to its bulk. 4 of 4 independent searches ended within 0.01 J/m² of PET-MAD's lowest. r²SCAN relaxed 14 forms, and the lowest that kept both leads' crystals whole is given, whose start PET-MAD had put 0.01 J/m² over its own. The faces, their orientation and the repeat were chosen, and the foreign atoms were kept at the join and from forming a gas's molecules, so their loss wasn't tried.", "resistance": "Landauer transmission at zero bias between two semi-infinite perfect crystals, from plane-wave PAW DFT in our DFT code, in r²SCAN, PBEsol and LAK (the meta-GGA of Lebeda, Aschebrock and Kümmel), all on one structure. The junction's potential comes from a slab of 241 atoms, with about 15 Å or more of each crystal, k-points that span 38 Å or more, a Gaussian smearing of 0.1 eV and no search for lower electronic states. Each crystal's potential comes from a bulk run of its own. The plane waves fade out smoothly around 540 eV in r²SCAN, 510 eV in PBEsol and 570 eV in LAK. The conductance per area, G, is averaged over the electrons' energies at 300 K, with the atoms at rest, and is summed over 74 inequivalent k-points in r²SCAN, on a fixed mesh of 12×12. With G₁ and G₂ the perfect crystals' ballistic conductances, the specific resistance is 1/G − (1/G₁ + 1/G₂)/2, a formula that takes the arriving electrons' directions to be randomised. 1 fΩ m² is 10⁻¹⁵ Ω m².", "adhesion": "The work of separation is the least that was found for a cut at the join, with the foreign atoms free to take any place on either face, so a fast crack may need more. The leads' atoms only relax after each such move, though that can rebuild a face. None comes from or goes to the bulk on parting, so the faces keep any vacancies of the join. The potentials relaxed 756 partings, and r²SCAN their best 6. Those came from two independent searches, whose works agreed within 0.01 J/m². They tried other places for the foreign atoms only in cuts that ran among them or within about a plane of the nearest, though then from any depth, and only relaxed the other cuts. Each half keeps the stack's plane lattice, and was shaken and relaxed by r²SCAN, with no other search for reconstructions. The energies are single points with 28 k-points and 0.15 eV of smearing, extrapolated to none, each with a search for lower electronic states, which tries other magnetic orders in r²SCAN only. PBEsol and RPBE use r²SCAN's structures, scaled evenly to their own mean volume of the two leads."}, "checks_and_errors": {"resistance": "This method missed its lab check. On sharp joins of 27 pairs of elemental metals, the main method differed from the resistances measured in cold, mostly sputtered multilayers by a factor of 1.8 on average, with 16 too high, and several off by over threefold. A magnet counted by a quarter of the sum of its two spins' resistances. Without the 4 pairs that mix most in those samples the mean factor was 1.6. Where two pairs' measurements differ by over 75%, it ordered them rightly 83% of the time. Through a layer of h-BN it was many orders of magnitude under the one measurement, whose transferred sheet may not have been in clean contact. We found no usable measurement for a conducting liner, a residue or a compound's join. As a second code, SIESTA with TBtrans repeated 88 of our smaller junctions in PBEsol, on the same structures and by the same formula. Of those, 53 had a liner or residue, and 81 were drawn at random. It gave no result on 2 more. It hadn't finished 2 more. Our DFT code's whole resistance differed from SIESTA's by a median 1.9%, and by at most 17%.", "adhesion": "Works of adhesion missed our lab check, on 12 similar pairs, nearly all with Cu. Clean cells at 0 K differed from the measurements, most of which were made hot, by 99% of their size on average (10 too high).", "our_tests_of_these_stacks": "In 12 stacks, longer leads with refined k-points moved the resistance by under 4%, but by 9% through graphene. In eight, denser k-points moved the work by under 1%. The structure is far less sure. Nearly tied forms have differed twofold in resistance. In ten such joins a repeat of 1.6 to 2 times the area, with nearly the same amount, changed the resistance by a median 11% and by up to 33%. It changed the work by a median 11% and by up to 43%, except that the weakest join's doubled. Those changes include any misses of the searches. In 12 drawn at random, a search of twice the effort from another seed ended over 0.01 J/m² lower twice and higher twice, by up to 0.09 J/m² (about 4% of a typical work). ", "limits": "A join with foreign atoms is in the lowest form that was found with the conductors' faces free to rearrange, and not as a process would leave it. Leads of one conductor are aligned or twinned, so their clean join has no ordinary grain boundary and little or no resistance, whereas two conductors' has its own. The repeat is too small for wide islands. Semilocal functionals can make an oxide or a halide conduct too well."}, "layers_in_r²SCAN": {"lower Cu": {"crystal": "fcc", "surface_cells": 12, "principal_strains_in_the_plane_percent": [0.0, 0.0], "strain_along_the_normal_percent": 0.0}, "O": {"atoms": {"O": 2}, "atoms_per_nm2": 3.0, "range_of_their_heights_A": 1.63}, "upper Cu": {"crystal": "fcc", "surface_cells": 12, "principal_strains_in_the_plane_percent": [0.0, 0.0], "strain_along_the_normal_percent": 0.0, "least_angle_between_its_closest_rows_and_those_of_the_crystal_below_deg": 0, "orientation": "the lower lead's, turned by 180° about the normal"}, "the_conductor's_atoms_at_the_join_beyond_two_perfect_faces": -1}, "resistance": {"by_method": {"r²SCAN": {"specific_resistance_fOhm_m2": 0.345, "conductance_per_fOhm_m2": 0.8059, "perfect_crystal's_ballistic_conductance_per_fOhm_m2": 1.12, "percent_of_channels_reflected": 27.8, "change_in_the_resistance_on_every_other_k_point_percent": 3.0}, "PBEsol": {"specific_resistance_fOhm_m2": 0.337, "conductance_per_fOhm_m2": 0.8101, "perfect_crystal's_ballistic_conductance_per_fOhm_m2": 1.11, "percent_of_channels_reflected": 27.3, "change_in_the_resistance_on_every_other_k_point_percent": 3.0}, "LAK": {"specific_resistance_fOhm_m2": 0.352, "conductance_per_fOhm_m2": 0.8021, "perfect_crystal's_ballistic_conductance_per_fOhm_m2": 1.12, "percent_of_channels_reflected": 28.2, "change_in_the_resistance_on_every_other_k_point_percent": 2.4}}, "range_across_methods_as_percent_of_their_mean": 4.2, "what_it_adds_to_a_via_of_10_by_10_nm_in_r²SCAN_ohm": 3.45}, "adhesion": {"the weakest cut": {"work_of_separation_J_m2": {"r²SCAN": 2.54, "PBEsol": 2.65, "RPBE": 1.66}, "O_atoms_on_each_half": {"lower": 1, "upper": 1}, "outer_layers_of_each_relaxed_half_ending_at_its_face": {"lower": "12 Cu / 12 Cu / 1 O", "upper": "12 Cu / 11 Cu / 1 O"}, "work_functions_of_the_parted_faces_in_r²SCAN_eV": {"lower half": 5.16, "upper half": 5.06}}}, "other_low_forms": [{"upper_lead's_orientation": "turned by 180° about the normal from the given form's", "r²SCAN_energy_over_the_given_form_J_m2": 0.002, "r²SCAN_specific_resistance_fOhm_m2": 0.321}, {"upper_lead's_orientation": "turned by 180° about the normal from the given form's", "r²SCAN_energy_over_the_given_form_J_m2": 0.008, "the_conductor's_atoms_at_the_join_beyond_two_perfect_faces": 0, "r²SCAN_specific_resistance_fOhm_m2": 0.407}], "bonds_and_charges_in_r²SCAN": {"O": {"its_atoms": {"O": {"atoms": 2, "mean_bader_charge_e": -1.09}}, "their_neighbours": {"O-O": {"shortest_A": 2.75}, "O-Cu": {"shortest_A": 1.93, "within_2.38_A": {"for_each_atom": 4.5, "mean_A": 1.96}}}, "the_leads'_atoms_within_its_range_of_heights": {"Cu": {"atoms": 11, "mean_bader_charge_e": 0.09}}, "the_leads'_atoms_that_it_touches_beyond_that_range": {"Cu": {"atoms": 5, "mean_bader_charge_e": 0.19}}}, "the leads' deeper relaxed planes": {"lower Cu": {"Cu": {"atoms": 24, "mean_bader_charge_e": 0.0}}, "upper Cu": {"Cu": {"atoms": 22, "mean_bader_charge_e": 0.01}}}, "net_bader_charge_e_per_nm2": {"O": -3.3}}, "notes": ["From the bottom up, the repeat's layers of atoms around the O are 12 Cu / 12 Cu / 1 O / 11 Cu / 1 O / 12 Cu / 12 Cu, with 2.1, 1.2, 0.9, 0.7, 1.4 and 2.1 Å between their mean heights. The plane there that the fewest bonds between the leads' atoms cross has 87% as many as in the lower crystal, counting a bond as fading from 2.6 to 2.91 Å."], "structure": {"about": "The relaxed slab. Its first 24 atoms and its next 24 are perfect crystal, which the lower and the upper lead continue.", "cell_A": [[8.7589, 0.0, 0.0], [-4.3794, 7.5854, 0.0], [0.0, 0.0, 32.0]], "atoms_A": [["Cu", -2.92, 5.057, 8.564], ["Cu", 1.46, 0.0, 8.564], ["Cu", 1.46, 2.528, 8.564], ["Cu", 1.46, 5.057, 8.564], ["Cu", 5.839, 0.0, 8.564], ["Cu", 5.839, 2.528, 8.564], ["Cu", -0.73, 3.793, 8.564], ["Cu", -0.73, 6.321, 8.564], ["Cu", 3.65, 1.264, 8.564], ["Cu", 3.65, 3.793, 8.564], ["Cu", 3.65, 6.321, 8.564], ["Cu", -0.73, 1.264, 8.564], ["Cu", -3.65, 6.321, 6.5], ["Cu", 0.73, 1.264, 6.5], ["Cu", 0.73, 3.793, 6.5], ["Cu", 0.73, 6.321, 6.5], ["Cu", 5.109, 1.264, 6.5], ["Cu", 5.109, 3.793, 6.5], ["Cu", -1.46, 5.057, 6.5], ["Cu", 2.92, 0.0, 6.5], ["Cu", 2.92, 2.528, 6.5], ["Cu", 2.92, 5.057, 6.5], ["Cu", 7.299, 0.0, 6.5], ["Cu", -1.46, 2.528, 6.5], ["Cu", 0.792, 1.267, 23.082], ["Cu", -3.588, 6.324, 23.082], ["Cu", 5.171, 3.796, 23.082], ["Cu", 5.171, 1.267, 23.082], ["Cu", 0.792, 6.324, 23.082], ["Cu", 0.792, 3.796, 23.082], ["Cu", -1.398, 2.531, 23.082], ["Cu", 7.361, 0.003, 23.082], ["Cu", 2.981, 5.06, 23.082], ["Cu", 2.981, 2.531, 23.082], ["Cu", 2.981, 0.003, 23.082], ["Cu", -1.398, 5.06, 23.082], ["Cu", 0.062, 2.531, 25.146], ["Cu", 0.062, 0.003, 25.146], ["Cu", 4.441, 5.06, 25.146], ["Cu", 4.441, 2.531, 25.146], ["Cu", 4.441, 0.003, 25.146], ["Cu", 0.062, 5.06, 25.146], ["Cu", -2.128, 3.796, 25.146], ["Cu", 6.631, 1.267, 25.146], ["Cu", 2.251, 6.324, 25.146], ["Cu", 2.251, 3.796, 25.146], ["Cu", 2.251, 1.267, 25.146], ["Cu", -2.128, 6.324, 25.146], ["Cu", 8.03, 1.243, 14.76], ["Cu", -0.745, 3.794, 14.711], ["Cu", -0.729, 6.344, 14.76], ["Cu", 3.671, 1.258, 14.768], ["Cu", 3.721, 3.794, 14.738], ["Cu", 3.671, 6.329, 14.768], ["Cu", -2.907, 7.57, 14.769], ["Cu", 1.408, 2.436, 14.692], ["Cu", 1.408, 5.151, 14.692], ["Cu", 5.852, 0.018, 14.769], ["Cu", 5.859, 2.525, 14.772], ["Cu", -2.9, 5.062, 14.772], ["Cu", -1.444, 2.518, 12.684], ["Cu", -1.444, 5.068, 12.684], ["Cu", 2.923, 0.014, 12.687], ["Cu", 2.937, 2.529, 12.674], ["Cu", 2.937, 5.058, 12.674], ["Cu", 2.923, 7.573, 12.687], ["Cu", 0.735, 1.251, 12.675], ["Cu", 0.739, 3.793, 12.667], ["Cu", 0.735, 6.336, 12.675], ["Cu", 5.119, 1.272, 12.692], ["Cu", 5.126, 3.793, 12.698], ["Cu", -3.639, 6.315, 12.692], ["Cu", -2.185, 3.793, 10.632], ["Cu", -2.185, 6.323, 10.627], ["Cu", 2.193, 1.266, 10.614], ["Cu", 2.195, 3.793, 10.616], ["Cu", 2.193, 6.32, 10.614], ["Cu", 6.573, 1.263, 10.627], ["Cu", 0.004, 2.527, 10.614], ["Cu", 0.004, 5.059, 10.614], ["Cu", 4.383, 0.004, 10.625], ["Cu", 4.387, 2.53, 10.618], ["Cu", 4.387, 5.056, 10.618], ["Cu", 0.003, -0.004, 10.625], ["Cu", -1.434, 5.107, 16.814], ["Cu", -1.433, 2.481, 16.814], ["Cu", 7.353, 0.004, 16.867], ["Cu", 3.009, 5.13, 16.942], ["Cu", 3.009, 2.458, 16.942], ["Cu", 2.973, -0.002, 16.867], ["Cu", -3.589, 6.32, 16.864], ["Cu", 5.171, 3.794, 16.873], ["Cu", 5.171, 1.268, 16.864], ["Cu", 0.781, 6.371, 16.862], ["Cu", 0.782, 1.217, 16.862], ["Cu", -2.115, 6.321, 18.951], ["Cu", -2.146, 3.795, 18.974], ["Cu", 6.644, 1.268, 18.951], ["Cu", 2.273, 6.339, 18.963], ["Cu", 2.302, 3.795, 19.006], ["Cu", 2.273, 1.25, 18.963], ["Cu", 0.08, -0.002, 18.951], ["Cu", 4.463, 5.065, 18.959], ["Cu", 4.463, 2.524, 18.959], ["Cu", 4.459, 0.006, 18.951], ["Cu", 0.108, 5.109, 18.985], ["Cu", 0.108, 2.48, 18.985], ["Cu", 1.534, -0.004, 21.024], ["Cu", -2.844, 5.061, 21.021], ["Cu", 5.915, 2.529, 21.021], ["Cu", 5.913, 0.009, 21.024], ["Cu", 1.535, 5.065, 21.031], ["Cu", 1.535, 2.526, 21.031], ["Cu", -0.655, 1.26, 21.019], ["Cu", 3.724, 6.323, 21.028], ["Cu", 3.73, 3.795, 21.04], ["Cu", 3.724, 1.267, 21.028], ["Cu", -0.655, 6.33, 21.019], ["Cu", -0.658, 3.795, 21.027], ["O", -0.189, 3.794, 17.555], ["O", 2.028, 3.794, 15.923]]}, "run_times": ["r²SCAN relaxation of a bulk crystal, in our DFT code (1 atoms): 5 s on 8 vCPUs (AMD EPYC).", "r²SCAN relaxation of the bulk crystals on their common plane lattice, in our DFT code (1 atoms): 9 s on 8 vCPUs (AMD EPYC).", "search for the stack's forms with the learned potentials PET-MAD-XS and PET-MAD, 4 runs (122 atoms): 860 to 1,483 s each on 16 vCPUs (AMD EPYC, Intel Xeon).", "r²SCAN relaxation of the stack, in our DFT code, 14 runs (119 to 122 atoms): 209 to 353 s each on 16 vCPUs (AMD EPYC).", "r²SCAN single point of a strained bulk crystal, in our DFT code (1 atoms): 13 s on 8 vCPUs (AMD EPYC).", "r²SCAN single point, in our DFT code, 5 runs (60 to 122 atoms): 29 to 73 s each on one H200.", "search for the weakest cut with the learned potentials PET-MAD-XS and PET-MAD, 2 runs (121 atoms): 122 to 229 s each on 16 vCPUs (AMD EPYC, Intel Xeon).", "r²SCAN relaxation of one of the parted halves, in our DFT code, 6 runs (49 to 73 atoms): 10 to 12 s each on one H200.", "r²SCAN relaxation of one of the parted halves, in our DFT code, 6 runs (48 to 61 atoms): 10 to 12 s each on one H100.", "PBEsol relaxation of a bulk crystal, in our DFT code (1 atoms): 4 s on 8 vCPUs (AMD EPYC).", "PBEsol single point, in our DFT code, 3 runs (60 to 121 atoms): 17 to 30 s each on one H200.", "RPBE relaxation of a bulk crystal, in our DFT code (1 atoms): 5 s on 8 vCPUs (AMD EPYC).", "RPBE single point, in our DFT code, 2 runs (60 to 61 atoms): 22 s each on one H100.", "RPBE single point, in our DFT code (121 atoms): 33 s on one H200.", "r²SCAN transmission in our DFT code, 3 runs (241 to 242 atoms): 111 to 124 s each on one H200.", "PBEsol transmission in our DFT code (241 atoms): 104 s on one H200.", "LAK transmission in our DFT code (241 atoms): 106 s on one H200."]}